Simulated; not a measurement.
{"formula": "MgTi3Pd12", "space_group": "P4/mmm", "property": "orbital make-up of the electronic states", "method": {"name": "r²SCAN, with Löwdin's projections of the states", "program": "our DFT code", "known_error": "In our tests on 61 crystals, our DFT code and VASP agreed within 0.05 eV on a centre and 1 point on a share nine times in ten, but another choice of orbitals often changes a share by 10 to 60% of itself, and typically moves a centre by 0.1 eV, or by 0.3 for an early metal's d and 0.7 for a metal's p."}, "notes": ["Our DFT code projects the states on free atoms' orbitals, made orthogonal by Löwdin's method, and our own script averages over energy, so counts and shares are approximate.", "A shell's centre is the mean energy of the middle 80% of its filled states, over all its element's atoms, and its marks are the means around their 10% and 90% points. Its count includes its share of the bonds, so a formally empty shell has one too.", "Energies are from the Fermi level, and states are counted down to −12 eV, or −17 for Ti 3d. A shell may have gaps between its marks, so its centre is a mean and needn't be a level. Weight in a distant band can pull a mark far out, and the centre too.", "Densities of states are of both spins, and are converged to about 5%, except beside narrow peaks and in dips. Those at the Fermi level are averaged over about 0.1 eV, so beside a steep edge they take in its tail.", "The rest of the states lies in shells that aren't named, such as most elements' outer s, or in no orbital, as between the atoms. Most metals' empty p shells aren't projected on, so their neighbours' counts and shares take in part of that weight."], "structure": {"cell": {"a": 3.902, "c": 15.635}, "sites": [["Mg", "1a", 0, 0, 0], ["Ti", "1b", 0, 0, 0.5], ["Ti", "2g", 0, 0, 0.2458], ["Pd", "1c", 0.5, 0.5, 0], ["Pd", "1d", 0.5, 0.5, 0.5], ["Pd", "2h", 0.5, 0.5, 0.2536], ["Pd", "4i", 0, 0.5, 0.1304], ["Pd", "4i", 0, 0.5, 0.377]], "relaxed_in": "r²SCAN", "starting_structure": "a calculated one from the Alexandria database"}, "values": {"filled_shells": {"Ti 3d": {"electrons_per_atom": 2.6, "centre_eV": -2.52, "lower_mark_eV": -4.9, "upper_mark_eV": -0.4}, "Pd 4d": {"electrons_per_atom": 9.3, "centre_eV": -2.98, "lower_mark_eV": -4.8, "upper_mark_eV": -1.0}}, "states_at_the_fermi_level_per_eV_per_atom": 0.43, "mean_states_per_eV_per_atom_in_ranges_from_the_fermi_level": {"−1.5 to 0 eV": 0.99, "−0.3 to 0 eV": 0.72, "0 to 0.3 eV": 0.22, "0 to 1.5 eV": 0.83}, "shares_at_the_fermi_level_percent": {"Pd 4d": 57, "Ti 3d": 21, "the rest": 22}, "states_at_the_fermi_level_per_eV_per_atom_of_its_element": {"Ti 3d": 0.49, "Pd 4d": 0.33}}, "ground_state": {"method": "r²SCAN", "program": "our DFT code", "energy_above_hull_meV_per_atom": 0, "magnetic_order": "none"}, "notes_on_the_results": {"notes": ["Within 1.5 eV of the Fermi level the density of states, per eV and atom and averaged over about 0.1 eV, is highest (1.90) at +1.05 eV. Within 1.5 eV of the Fermi level it is lowest (0.086) at +0.55 eV."]}, "run_times": {"this_property": ["Our DFT code, r²SCAN single point with density of states (16 atoms, 243 k-points, 1,445-point k-mesh for the density of states): 38 s on 16 vCPUs (Intel Xeon)."]}}